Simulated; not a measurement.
{"material": "Pm-3m NiAl(110) on Fm-3m Cu(110)", "family": "joints between two conductors", "design": {"substrate": "Cu", "film": "NiAl", "fit": 1}, "method": "One abrupt interface between two stoichiometric slabs in vacuum, at 0 K, with the film strained to the substrate. Indices are on the axes of each space group's standard setting. Each crystal was relaxed beforehand in r²SCAN+rVV10 in VASP. The learned potential PET-MAD ranked its faces and endings, and with D3 chose the arrangement, and but for magnetic metals and some other magnets set the film's thinning and inner displacements and each slab's far face, which DFT holds as they are. r²SCAN+rVV10 in our DFT code (PAW, 480 eV, dipole correction) relaxed up to 6 Å on each side of the interface, and the same atoms of each slab alone, for up to three pairs of endings. The values are those of the pair with the highest work of separation less the cost of its two cuts, which is the potential's less what the bare slabs gain in DFT.", "check_against_measurements": {"summary": "The works were compared with published values for 30 pairs. The 6 pairs of solid elements, whose values rest on estimated surface energies, were 0.27 J/m² off (root mean square), but the 24 of a metal on a carbide, nitride or boride, mostly measured as liquid drops and then raised by 28% (the median by which the solid metals' calculated surface energies exceed their liquids' measured surface tensions), were 1.3 J/m² too high on average, and their differences hardly beat predicting none (1.15 against 1.26 J/m²). The work functions of 41 faces, nearly all of elements, were 0.31 eV off, and 0.11 eV too low on average. Works between other compounds, and the distance, are unchecked. About a fifth of the library was added after this comparison: most of its magnets, ordered alloys and semimetals, every crystal of over 24 atoms, and those with Pr, Nd or a noble gas.", "properties": {"work of separation": {"bar": "missed, with an error in a change of 1.18 J/m², against a bar of 0.45 and 1.44 for predicting no change", "least_change_taken_as_resolved": "1.45 J/m²"}, "contact potential": {"bar": "missed, with an error in a change of 0.41 eV, against a bar of 0.30 and 0.82 for predicting no change", "least_change_taken_as_resolved": "0.45 eV"}}}, "warnings": ["Nothing tests how far the two crystals would react in time, or whether this interface could be grown. Other faces, endings or oxygen contents can give very different values."], "substrate": {"formula": "Cu", "space_group": "Fm-3m", "lattice_lengths_A": [3.569, 3.569, 3.569], "face": "(110)", "cells_in_the_ending": 1, "outer_planes_before_relaxing": "Cu, Cu at 1.3 Å, Cu at 2.5 Å", "bare_work_function_eV": 4.55}, "film": {"formula": "NiAl", "space_group": "Pm-3m", "lattice_lengths_A": [2.857, 2.857, 2.857], "face": "(110)", "cells_in_the_ending": 1, "outer_planes_before_relaxing": "NiAl, NiAl at 2.0 Å", "on_the_relaxed_bare_face": "each element's outermost atom lies at a depth of 0.0 Å for Al and 0.2 Å for Ni", "note": "The lattice lengths are the unstrained crystal's, and the bare levels the strained film's.", "bare_work_function_eV": 4.94}, "fit": "3 cells of NiAl(110) on 4 of Cu(110), with [1-11] along [1-10], in 36.0 Å² and 76 atoms; the film is strained by +2.0% and +2.0% in the plane and −0.9% along its normal", "values": {"work_of_separation_J_per_m2": 3.12, "shortest_distance_across_A": 2.37, "contact_potential_eV": 0.4}, "standard_errors": {}, "definitions": {"work_of_separation_J_per_m2": "The energy to part the interface into two relaxed slabs, with the film still strained.", "shortest_distance_across_A": "The shortest distance between an atom of the substrate and one of the film.", "contact_potential_eV": "The film's work function less the substrate's, on the bare faces that join."}, "search": ["the learned potential PET-MAD, with D3's dispersion, relaxed 32 placings, and has a work of separation of 3.33 J/m² for this one", "NiAl ends, before relaxing and in one cell of its face, in NiAl, NiAl at 2.0 Å"], "other_endings": [], "bonding": "shortest distance across 2.37 Å (Al–Cu, the film's atom first); contacts within 1.17 times their covalent radii and 0.7 Å of both atoms' shortest: Al–Cu 16.7 per nm² at 2.37–2.55 Å, Ni–Cu 16.7 per nm² at 2.39–2.58 Å", "structure": {"cell_A": [[5.048, 0.0, 0.0], [0.0, 7.139, 0.0], [0.0, 0.0, 36.0]], "symbols": "Cu Cu Cu Cu Cu Cu Cu Cu Cu Cu Cu Cu Cu Cu Cu Cu Cu Cu Cu Cu Cu Cu Cu Cu Cu Cu Cu Cu Cu Cu Cu Cu Cu Cu Cu Cu Cu Cu Cu Cu Ni Al Ni Al Ni Al Ni Al Ni Al Ni Al Ni Al Ni Al Ni Al Ni Al Ni Al Ni Al Ni Al Ni Al Ni Al Ni Al Ni Al Ni Al", "substrate_atoms": 40, "positions_from_the_learned_potential_A": [[1.27, 1.78, 6.5], [0.0, 7.14, 7.64], [1.27, 1.78, 8.93], [0.0, 7.14, 10.17], [1.26, 1.78, 11.41], [0.0, 0.0, 12.65], [1.26, 1.78, 13.9], [5.04, 0.02, 15.14], [1.26, 1.79, 16.47], [0.19, 7.04, 17.59], [1.27, 5.35, 6.5], [0.0, 3.57, 7.64], [1.27, 5.35, 8.93], [0.0, 3.57, 10.17], [1.26, 5.35, 11.41], [5.05, 3.57, 12.65], [1.26, 5.36, 13.89], [0.02, 3.55, 15.14], [1.28, 5.33, 16.35], [4.88, 3.67, 17.6], [3.79, 1.78, 6.5], [2.53, 7.14, 7.64], [3.79, 1.78, 8.93], [2.53, 7.14, 10.17], [3.79, 1.78, 11.41], [2.53, 0.0, 12.65], [3.79, 1.78, 13.9], [2.51, 0.03, 15.14], [3.81, 1.79, 16.47], [2.68, 7.1, 17.58], [3.79, 5.35, 6.5], [2.53, 3.57, 7.64], [3.79, 5.35, 8.93], [2.53, 3.57, 10.17], [3.79, 5.35, 11.41], [2.52, 3.57, 12.65], [3.79, 5.35, 13.89], [2.55, 3.54, 15.13], [3.79, 5.37, 16.35], [2.4, 3.6, 17.58], [1.71, 4.16, 29.38], [0.87, 6.54, 29.5], [0.02, 5.35, 27.43], [2.55, 5.35, 27.48], [1.7, 4.16, 25.48], [0.86, 6.54, 25.47], [0.02, 5.35, 23.49], [2.55, 5.35, 23.5], [1.74, 4.2, 21.49], [0.83, 6.52, 21.49], [0.03, 5.36, 19.48], [2.55, 5.35, 19.39], [3.39, 6.54, 29.38], [2.55, 1.78, 29.5], [1.71, 0.59, 27.43], [4.23, 0.59, 27.48], [3.39, 6.54, 25.48], [2.55, 1.78, 25.47], [1.68, 0.59, 23.48], [4.22, 0.58, 23.48], [3.35, 6.51, 21.5], [2.54, 1.78, 21.51], [1.62, 0.59, 19.61], [4.14, 0.63, 19.54], [0.02, 1.78, 29.38], [4.23, 4.16, 29.5], [3.39, 2.97, 27.43], [0.86, 2.97, 27.48], [0.02, 1.78, 25.48], [4.23, 4.16, 25.47], [3.41, 2.97, 23.48], [0.87, 2.98, 23.48], [0.02, 1.78, 21.49], [4.26, 4.19, 21.48], [3.47, 2.97, 19.61], [0.95, 2.93, 19.54]], "relaxed_positions_A": [[1.27, 1.78, 6.5], [0.0, 7.14, 7.64], [1.27, 1.78, 8.93], [0.0, 7.14, 10.17], [1.26, 1.78, 11.41], [-0.0, 0.0, 12.67], [1.26, 1.79, 13.95], [5.04, 0.01, 15.19], [1.26, 1.78, 16.51], [0.19, 7.03, 17.66], [1.27, 5.35, 6.5], [0.0, 3.57, 7.64], [1.27, 5.35, 8.93], [0.0, 3.57, 10.17], [1.26, 5.35, 11.41], [5.05, 3.57, 12.67], [1.26, 5.35, 13.93], [0.02, 3.56, 15.19], [1.28, 5.34, 16.4], [4.88, 3.67, 17.66], [3.79, 1.78, 6.5], [2.53, 7.14, 7.64], [3.79, 1.78, 8.93], [2.53, 7.14, 10.17], [3.79, 1.78, 11.41], [2.53, 0.0, 12.66], [3.79, 1.78, 13.95], [2.51, 0.02, 15.18], [3.8, 1.79, 16.51], [2.67, 7.11, 17.65], [3.79, 5.35, 6.5], [2.53, 3.57, 7.64], [3.79, 5.35, 8.93], [2.53, 3.57, 10.17], [3.79, 5.35, 11.41], [2.52, 3.57, 12.66], [3.79, 5.35, 13.93], [2.54, 3.55, 15.18], [3.78, 5.37, 16.4], [2.4, 3.6, 17.65], [1.7, 4.16, 29.49], [0.86, 6.54, 29.62], [0.02, 5.35, 27.55], [2.54, 5.35, 27.6], [1.7, 4.16, 25.6], [0.86, 6.54, 25.59], [0.02, 5.35, 23.6], [2.54, 5.35, 23.59], [1.75, 4.2, 21.57], [0.82, 6.52, 21.58], [0.02, 5.35, 19.57], [2.54, 5.35, 19.47], [3.39, 6.54, 29.49], [2.54, 1.78, 29.62], [1.7, 0.59, 27.55], [4.22, 0.59, 27.6], [3.38, 6.54, 25.6], [2.54, 1.78, 25.59], [1.68, 0.59, 23.57], [4.21, 0.59, 23.58], [3.33, 6.51, 21.58], [2.54, 1.78, 21.6], [1.61, 0.57, 19.7], [4.13, 0.63, 19.63], [0.02, 1.78, 29.49], [4.23, 4.16, 29.62], [3.38, 2.97, 27.55], [0.86, 2.97, 27.6], [0.02, 1.78, 25.6], [4.22, 4.16, 25.59], [3.4, 2.97, 23.57], [0.87, 2.98, 23.58], [0.02, 1.78, 21.58], [4.27, 4.19, 21.58], [3.47, 3.0, 19.7], [0.94, 2.93, 19.63]], "largest_force_eV_per_A": 0.014}, "run_times": ["structure search with the learned potential PET-MAD and D3 (76 atoms): 87 s on 16 vCPUs (AMD EPYC).", "r²SCAN+rVV10 relaxation of a slab in our DFT code, 3 runs (36 to 76 atoms): 23 to 140 s each on 16 vCPUs (AMD EPYC).", "r²SCAN+rVV10 single point of a slab in our DFT code, 3 runs (36 to 76 atoms): 34 to 143 s each on 16 vCPUs (AMD EPYC)."]}